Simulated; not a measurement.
{"formula": "K2YUS4", "space_group": "P2/m", "property": "plasma frequency and Fermi velocity", "method": {"name": "r²SCAN+rVV10", "program": "The DFT code and BoltzTraP2 26.3.1", "known_error": "In our tests on 28 metals, its plasma frequencies missed the measured ones by 13% in the median and were mostly too high, most of all in the magnets Fe and FeSn, at 1.7 and 2.6 times the measured."}, "notes": ["BoltzTraP2 interpolated the bands from 722 irreducible k-points. The sums over the Fermi surface are at 300 K, without spin–orbit coupling. The plasma frequency is Drude's, unscreened. All electrons are taken to have one mean free path λ, which isn't calculated. Correlations that make electrons heavier are left out.", "In reality an actinide's 5f bands are much changed by spin–orbit coupling and by correlation, which are left out, so these figures are only a rough guide wherever those bands reach the Fermi level.", "These are the figures of the magnetic order that is given, and can change much with that order.", "The remaining notes are on the crystal's structure and ground state.", "A partly filled 5f shell has several states in r²SCAN, and a calculation can end in one that is up to 0.1 eV per atom above the lowest, with another gap and another ranking of the magnetic orders.", "The ground state's moments on uranium are the spins alone, without the orbital moments that spin–orbit coupling brings. The real moments on uranium, and their order, may be quite different, or they may vanish.", "r²SCAN puts the filled 5f levels of uranium too high and the empty ones too low, which can close a gap, and then makes its magnetic order unreliable.", "r²SCAN+rVV10 can give a metal moments that are too large, or that the real one lacks, and can choose the wrong order."], "caution": "Some of these results are doubtful; see the notes after them.", "values": {"plasma_frequency_eV": 1.05, "rms_fermi_velocity_1e5_m_per_s": 3.39, "resistivity_times_mean_free_path_1e-16_ohm_m2": 159, "lowest_plasma_frequency_eV": 0.59, "highest_plasma_frequency_eV": 1.53, "resistivity_times_mean_free_path_along_best_axis_1e-16_ohm_m2": 80.8, "resistivity_times_mean_free_path_along_worst_axis_1e-16_ohm_m2": 403, "spin_polarisation_of_current_percent": 100}, "structure": {"cell": {"a": 7.083, "b": 4.057, "c": 7.64, "beta": 107.84}, "sites": [["K", "1a", 0, 0, 0], ["K", "1e", 0.5, 0.5, 0], ["Y", "1f", 0, 0.5, 0.5], ["U", "1g", 0.5, 0, 0.5], ["S", "2m", 0.2308, 0, 0.7059], ["S", "2n", 0.2586, 0.5, 0.2924]], "relaxed_in": "r²SCAN+rVV10", "starting_structure": "a calculated one from the Alexandria database"}, "ground_state": {"method": "r²SCAN+rVV10", "program": "dft", "energy_above_hull_meV_per_atom": 8, "magnetic_order": "ferromagnetic", "kind_of_order_is_decided_in_this_method": false}, "notes_on_the_results": {"notes": ["The plasma frequency is 1.53 eV along b, 0.78 at 10° from a and 0.59 at 10° from the normal to the ab plane, with a root mean square of 1.05.", "The resistivity times λ is 80.8 × 10⁻¹⁶ Ω m² along b, 251 at 11° from a and 403 at 11° from the normal to the ab plane, with a harmonic mean of 159.", "The mean plasma frequency is 1.04 eV for the majority spin and 0.04 eV for the minority spin, which add in squares. In these sums the two spins have 0.09 and 0.00 states per eV and atom. With one relaxation time, the current's spin polarisation is 100%, in favour of the majority spin.", "In this method it has few carriers, whose number rests on a slight overlap of the bands, so these figures are only rough.", "The remaining notes are on the crystal's structure and ground state.", "The magnetic order is undecided, since the lowest states are too close to rank with confidence."]}, "run_times": {"this_property": ["r²SCAN+rVV10 single point with band energies, 5 runs (8 atoms, 576 k-points, spin-polarised): from 2.2 min (bands at 285 k-points) to 4.3 min (bands at 320 k-points) on 16 vCPUs (Intel Xeon), summing to 17 min.", "BoltzTraP2, band interpolation and Boltzmann transport, 3 runs (8 atoms, 6 bands): from 4 s (109 irreducible k-points) to 5 s (722 irreducible k-points) on 4 vCPUs (AMD EPYC), summing to 13 s.", "Together these used 4.4 vCPU-hours."]}}